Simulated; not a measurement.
{"title": "SiH₂Cl₂(g) → SiHCl₂* + H*, at neighbouring atoms of two dimers in one row (bare Ge and bare Sn) on Ge(001)-2×1", "sort": "dissociative adsorption", "process": "epitaxy on Ge from the vapour, or its doping, pretreatment or contamination", "equation": "SiH₂Cl₂(g) → SiHCl₂* + H*", "surface": "Ge(001)-2×1: rows of dimers, eight to a cell. It is clean. The site is neighbouring atoms of two dimers in one row (Ge and Sn), which are bare. In the equation, * marks a group on the surface.", "molecules": ["dichlorosilane"], "series": [{"series": "dissociative adsorption, as the site's atoms change (reaction: SiH₂Cl₂(g) → SiHCl₂* + H*; crystal: Ge; face: (001)-2×1; cover of the other sites: none; site: neighbouring atoms of two dimers in one row)", "what_changes": "the site's atoms", "here": "at neighbouring atoms of two dimers in one row (bare Ge and bare Sn)"}, {"series": "dissociative adsorption, as the reaction changes (crystal: Ge; face: (001)-2×1; cover of the other sites: none; at neighbouring atoms of two dimers in one row (bare Ge and bare Sn))", "what_changes": "the reaction", "here": "SiH₂Cl₂(g) → SiHCl₂* + H*"}, {"series": "dissociative adsorption, as the site changes (reaction: SiH₂Cl₂(g) → SiHCl₂* + H*; crystal: Ge; face: (001)-2×1; cover of the other sites: none; site's atoms: Ge and Sn)", "what_changes": "the site", "here": "at neighbouring atoms of two dimers in one row (bare Ge and bare Sn)"}], "method": {"slab": "The slab has 7 atomic layers, and was built at the bulk's r²SCAN+rVV10 lattice constants. Its lowest two layers are held, as is the underside's ending of H. The top's reconstruction and cover were chosen, and weren't tested against others. For this record DFT relaxed all but the 64 held atoms of the slab's 144 (SnGe₁₁₁H₃₂), in a periodic cell of 16.00 by 16.00 Å at 90° (2.56 nm²) that is 27.5 Å high.", "dft": "Plane-wave PAW DFT in our DFT code, with a cutoff of 510 eV (around which the plane waves fade out), the single k-point (0.25, 0.25), Gaussian smearing of 0.02 eV and a dipole correction. Each gas is one molecule in a box, at the same cutoff. Structures were converged on r²SCAN+rVV10's own forces, to 0.03 eV/Å unless a doubt says otherwise, by our optimiser, in which a learned potential only chooses the next point. Each energy is then a single point with a search for lower electronic states, magnetic ones included. The values in HSE06-D3(BJ), rev-vdW-DF2 and RPBE are such single points on r²SCAN+rVV10's structures, and not those methods' own minima or saddles. RPBE has no dispersion term, so can put a state that dispersion binds, as it does a large adsorbed molecule, far too high.", "search": "Paths were searched with the potential PET-MAD (PET-MAD-S 1.6, learned from r²SCAN without spin), with D3(BJ) added. From 2 choices of reacting atoms it relaxed 103 poses with the bonds half made, tried to climb from 17 of them to saddles, and drove the bonds from 10 other starts, and found 12 paths, repeats included. The choices were of these sorts: SiHCl₂ goes to the Ge atom and H to the Sn atom; SiHCl₂ goes to the Sn atom and H to the Ge atom. 4 of the lowest paths were then tried in DFT. The record gives one that runs downhill from the gas if there is one, and otherwise the lowest, preferring those without side reactions. Each saddle has a negative curvature in DFT, and was followed down on both sides. A lower path, or another reaction altogether, may exist. Any barrier between the gas and the path's start wasn't searched for in DFT.", "zero_point_terms": "They are harmonic, from the vibrations of 12 atoms at and around the reacting bonds, with all the others held. Each is for r²SCAN+rVV10's own states, and needn't suit a method whose value is between others.", "warnings": "The optimiser's points go through the program's interface for dynamics, which can warn of a trajectory's energy whenever the search jumps to an unrelated structure. A real change of electronic state at a given structure shows against its single point, and is then listed as a doubt."}, "known_errors": ["This sort of step missed our check against measurements. Against 3 measured activation energies of hydrides' and HCl's sticking on Si(001) and Ge(001), with zero-point terms added and the lowest of our mechanisms for each, r²SCAN+rVV10 was off by 0.33 eV on average (98% of their mean size), and too low in each. On the same structures the error was 0.26 eV (77%) in HSE06-D3(BJ), 0.21 eV (62%) in rev-vdW-DF2, 0.19 eV (57%) in RPBE. An apparent activation energy of sticking is only a rough measure of the saddle's energy from the gas.", "In 94 random steps of this kind, a second search with two to four times the tries found a path more than 0.1 eV lower, or one with no barrier, in 6, where barriers averaged 1.0 eV. Six slower ones hadn't ended, and neither search can find a mechanism that wasn't among its routes.", "On our structures, mostly of non-metals, VASP's single points repeated 133 of r²SCAN+rVV10's barriers to 0.008 eV on average (1% of their mean size), and 159 reaction energies to 0.012 eV (1%). A finer k-mesh moved such values by under 0.01 eV on average (under 1%), and by 0.17 eV at most.", "Energies are electronic ones, extrapolated to no smearing, with no zero-point, thermal or entropy terms and no spin–orbit coupling. They hold for this slab and coverage, and the slab's size wasn't varied for this case."], "reacting_bonds": {"site_and_mechanism": "SiHCl₂ goes to the Sn atom and H to the Ge atom", "bonds_to_form": ["Si145–Sn15", "H148–Ge11"], "bonds_to_break": ["Si145–H148"]}, "outcome": "One saddle was found on the path.", "values": [{"quantity": "barrier", "definition": "The energy of the saddle less that of the path's start.", "eV": {"r²SCAN+rVV10": 0.53, "HSE06-D3(BJ)": 0.68, "rev-vdW-DF2": 0.58, "RPBE": 0.51}, "agreement": "The slab's 3 methods with dispersion span 0.15 eV, or 28% of r²SCAN+rVV10's value.", "zero_point_term_to_add_eV": {"r²SCAN+rVV10": -0.05}}, {"quantity": "saddle's energy from the gas", "definition": "The energy of the saddle less that of the reactants apart. It's negative where the saddle lies below the gas's level.", "eV": {"r²SCAN+rVV10": 0.15, "HSE06-D3(BJ)": 0.12, "rev-vdW-DF2": 0.24, "RPBE": 0.84}, "agreement": "The slab's 3 methods with dispersion agree on the sign, and span 0.12 eV, or 80% of r²SCAN+rVV10's value. RPBE, without dispersion, has the same sign as r²SCAN+rVV10.", "zero_point_term_to_add_eV": {"r²SCAN+rVV10": -0.05}}, {"quantity": "reverse barrier", "definition": "The energy of the saddle less that of the path's end.", "eV": {"r²SCAN+rVV10": 1.19, "HSE06-D3(BJ)": 1.25, "rev-vdW-DF2": 0.98, "RPBE": 1.04}, "agreement": "The slab's 3 methods with dispersion span 0.27 eV, or 23% of r²SCAN+rVV10's value.", "zero_point_term_to_add_eV": {"r²SCAN+rVV10": -0.04}}, {"quantity": "largest rise", "definition": "Each method's own largest rise from one state to a later one, between the reactants and the products, among the states that it calculated. In r²SCAN+rVV10 it's from the path's start to the saddle.", "eV": {"r²SCAN+rVV10": 0.53, "HSE06-D3(BJ)": 0.68, "rev-vdW-DF2": 0.58, "RPBE": 0.84}, "agreement": "The slab's 3 methods with dispersion span 0.15 eV, or 28% of r²SCAN+rVV10's value.", "zero_point_term_to_add_eV": {"r²SCAN+rVV10": -0.05}}, {"quantity": "adsorption energy", "definition": "The energy of the path's start less that of the reactants apart. It's negative where the gas binds, before it reacts. Only places near the reacting sites were searched.", "eV": {"r²SCAN+rVV10": -0.38, "HSE06-D3(BJ)": -0.56, "rev-vdW-DF2": -0.33, "RPBE": 0.33}, "agreement": "The slab's 3 methods with dispersion agree on the sign, and span 0.23 eV, or 61% of r²SCAN+rVV10's value. RPBE, without dispersion, has the opposite sign to r²SCAN+rVV10.", "zero_point_term_to_add_eV": {"r²SCAN+rVV10": 0.0}}, {"quantity": "reaction energy", "definition": "The energy of the path's end less that of the reactants apart. It's negative where the step releases energy. The product is the minimum in which this path ends, and may not be the lowest.", "eV": {"r²SCAN+rVV10": -1.03, "HSE06-D3(BJ)": -1.14, "rev-vdW-DF2": -0.73, "RPBE": -0.2}, "agreement": "The slab's 3 methods with dispersion agree on the sign, and span 0.41 eV, or 40% of r²SCAN+rVV10's value. RPBE, without dispersion, has the same sign as r²SCAN+rVV10.", "zero_point_term_to_add_eV": {"r²SCAN+rVV10": -0.01}}, {"quantity": "reaction energy to the lowest product found", "definition": "The same equation's energy, to the lowest product of a separate search over sites and conformers, which a learned potential proposed and DFT relaxed. No path to that product was calculated. This case's series take this value. Its route or site, before it relaxed: SiHCl₂ goes to the Sn atom and H to the Ge atom. In it Ge11 is bonded to H148, Ge27, Ge23 and Ge12; Sn15 is bonded to Si145, Ge31, Ge27 and Ge16; Si145 is bonded to H149, Cl146, Cl147 and Sn15; H148 is bonded to Ge11.", "eV": {"r²SCAN+rVV10": -1.13, "HSE06-D3(BJ)": -1.26, "rev-vdW-DF2": -0.85, "RPBE": -0.17}, "agreement": "The slab's 3 methods with dispersion agree on the sign, and span 0.41 eV, or 36% of r²SCAN+rVV10's value. RPBE, without dispersion, has the same sign as r²SCAN+rVV10."}], "rate_constants": {"about": "log₁₀ of rates in s⁻¹ over one saddle at one site, by harmonic transition-state theory. Each takes its method's energies, and r²SCAN+rVV10's quantum vibrations of the atoms that the zero-point terms cover, with those under 50 cm⁻¹ raised to that. The spread is that of the methods with dispersion. It isn't the whole error, since tunnelling, other paths, anharmonic motion and the other atoms' entropy are left out. None is given where a barrier is too low for the theory, or from a molecule that the method binds by under 3kT. They haven't been checked against measurements, and aren't rates of growth or etching.", "tables": [{"of": "From the gas over the saddle. It's for a free site and an ideal gas at 1 Torr, and holds while adsorbed molecules mostly desorb again. None is given where they would mostly fill the site.", "rates": [{"celsius": 300, "log10_per_second": {"r²SCAN+rVV10": -0.5, "HSE06-D3(BJ)": -0.2, "rev-vdW-DF2": -1.3, "RPBE": -6.5}, "spread_in_decades": 1.1}, {"celsius": 400, "log10_per_second": {"r²SCAN+rVV10": -0.3, "HSE06-D3(BJ)": 0.0, "rev-vdW-DF2": -0.9, "RPBE": -5.4}, "spread_in_decades": 0.9}, {"celsius": 500, "log10_per_second": {"r²SCAN+rVV10": 0.0, "HSE06-D3(BJ)": 0.2, "rev-vdW-DF2": -0.6, "RPBE": -4.5}, "spread_in_decades": 0.8}]}, {"of": "From the path's start over the saddle. The molecule can desorb instead, so this doesn't rank gases by how readily they react.", "rates": [{"celsius": 300, "log10_per_second": {"r²SCAN+rVV10": 7.2, "HSE06-D3(BJ)": 6.0, "rev-vdW-DF2": 6.9, "RPBE": null}, "spread_in_decades": 1.2}, {"celsius": 400, "log10_per_second": {"r²SCAN+rVV10": 7.9, "HSE06-D3(BJ)": 6.8, "rev-vdW-DF2": 7.5, "RPBE": null}, "spread_in_decades": 1.1}, {"celsius": 500, "log10_per_second": {"r²SCAN+rVV10": 8.3, "HSE06-D3(BJ)": 7.4, "rev-vdW-DF2": 8.1, "RPBE": null}, "spread_in_decades": 0.9}]}, {"of": "Backwards from the path's end over the saddle.", "rates": [{"celsius": 300, "log10_per_second": {"r²SCAN+rVV10": 2.5, "HSE06-D3(BJ)": 1.9, "rev-vdW-DF2": 4.4, "RPBE": 3.8}, "spread_in_decades": 2.5}, {"celsius": 400, "log10_per_second": {"r²SCAN+rVV10": 4.0, "HSE06-D3(BJ)": 3.5, "rev-vdW-DF2": 5.6, "RPBE": 5.2}, "spread_in_decades": 2.1}, {"celsius": 500, "log10_per_second": {"r²SCAN+rVV10": 5.1, "HSE06-D3(BJ)": 4.7, "rev-vdW-DF2": 6.5, "RPBE": 6.1}, "spread_in_decades": 1.8}]}]}, "states": {"about": "All of these are r²SCAN+rVV10's, unless a key names another method. An atom's number is its place in the cell, and a bonded neighbour is any atom within about 1.3 times the sum of the covalent radii, which at a saddle can be a mere contact. Energies count from the surface before the step, with any arriving gas far away. An imaginary wavenumber is from DFT's curvature along a direction that the optimiser's model gave, so its size is a lower limit. Stiff vibrations are the harmonic ones above 1300 cm⁻¹, of the atoms around the reacting bonds alone. Bader's charges are left out where their basins were doubtful, and on a slab with covalent bonds between like atoms, where their signs can mislead. Löwdin's are on another scale, and are too positive by the electrons that their orbitals miss, as their mean shows. A slab's gap and edges are those of the whole thin slab at its k-points, surface states and underside included, so they aren't the material's own. Those points omit Γ, so they can overstate even the slab's gap, and serve only to compare states. Where a molecule has no bound empty level, its LUMO is a state of its box. The dipole is the whole cell's, and is positive where its positive end is on top.", "in_order": [{"state": "the surface before the step", "is": "a minimum", "bonded_neighbours_Å": {"Ge11": "Ge23 2.43, Ge27 2.43, Ge12 2.53", "Sn15": "Ge31 2.72, Ge27 2.72, Ge16 2.75"}, "loewdin_charges_e": {"Ge11": 0.2, "Sn15": 0.09, "mean of all atoms": 0.03}, "gap_eV": {"r²SCAN+rVV10": 0.73, "HSE06-D3(BJ)": 1.08}, "band_edges_from_the_vacuum_eV": {"r²SCAN+rVV10": {"highest_filled": -5.12, "lowest_empty": -4.38}, "HSE06-D3(BJ)": {"highest_filled": -5.21, "lowest_empty": -4.13}}, "dipole_e_Å": -0.07}, {"state": "the arriving gas", "is": "a molecule of SiH₂Cl₂", "lengths_Å": {"Si145–H148": 1.47}, "stiff_vibrations_per_cm": [2268, 2280], "bonded_neighbours_Å": {"Si145": "H148 1.47, H149 1.47, Cl146 2.04, Cl147 2.04", "H148": "Si145 1.47"}, "loewdin_charges_e": {"Si145": 0.97, "H148": -0.08, "mean of all atoms": 0.07}, "homo_lumo_gap_eV": {"r²SCAN+rVV10": 7.38, "HSE06-D3(BJ)": 8.03}}, {"state": "the path's start", "is": "a minimum", "energy_eV": -0.38, "lengths_Å": {"Si145–Sn15": 4.85, "H148–Ge11": 2.23, "Si145–H148": 1.5}, "stiff_vibrations_per_cm": [2051, 2275], "bonded_neighbours_Å": {"Ge11": "Ge23 2.44, Ge27 2.44, Ge12 2.55", "Sn15": "Ge27 2.72, Ge31 2.72, Ge16 2.74", "Si145": "H149 1.47, H148 1.50, Cl147 2.03, Cl146 2.03", "H148": "Si145 1.50"}, "loewdin_charges_e": {"Ge11": 0.18, "Sn15": 0.07, "Si145": 0.98, "H148": -0.12, "mean of all atoms": 0.03}, "gap_eV": {"r²SCAN+rVV10": 0.75, "HSE06-D3(BJ)": 1.1}, "dipole_e_Å": 0.16}, {"state": "the saddle", "is": "a saddle", "energy_eV": 0.15, "lengths_Å": {"Si145–Sn15": 2.91, "H148–Ge11": 1.81, "Si145–H148": 1.67}, "angles_deg": {"H148–Si145–Sn15": 73, "Si145–H148–Ge11": 175}, "imaginary_wavenumber_per_cm": 104, "stiff_vibrations_per_cm": [1341, 2194], "bonded_neighbours_Å": {"Ge11": "H148 1.81, Ge27 2.43, Ge23 2.49, Ge12 2.58", "Sn15": "Ge27 2.62, Ge16 2.70, Ge31 2.70, Si145 2.91", "Si145": "H149 1.48, H148 1.67, Cl146 2.07, Cl147 2.08, Sn15 2.91", "H148": "Si145 1.67, Ge11 1.81"}, "loewdin_charges_e": {"Ge11": 0.15, "Sn15": 0.14, "Si145": 0.8, "H148": -0.09, "mean of all atoms": 0.03}, "gap_eV": {"r²SCAN+rVV10": 0.77, "HSE06-D3(BJ)": 1.12}, "dipole_e_Å": -0.36}, {"state": "the path's end", "is": "a minimum", "energy_eV": -1.03, "lengths_Å": {"Si145–Sn15": 2.57, "H148–Ge11": 1.54, "Si145–H148": 4.07}, "stiff_vibrations_per_cm": [2033, 2223], "bonded_neighbours_Å": {"Ge11": "H148 1.54, Ge27 2.44, Ge23 2.45, Ge12 2.58", "Sn15": "Si145 2.57, Ge31 2.62, Ge27 2.62, Ge16 2.68", "Si145": "H149 1.48, Cl147 2.05, Cl146 2.07, Sn15 2.57", "H148": "Ge11 1.54"}, "loewdin_charges_e": {"Ge11": 0.07, "Sn15": 0.19, "Si145": 0.77, "H148": -0.02, "mean of all atoms": 0.03}, "gap_eV": {"r²SCAN+rVV10": 0.73, "HSE06-D3(BJ)": 1.07}, "dipole_e_Å": -0.16}]}, "structures": {"about": "Positions in Å of the reacting groups and the atoms that hold them, with the vacuum along +z. The slab is periodic in its plane, so two bonded atoms may be printed a cell apart. The minima and saddles are r²SCAN+rVV10's.", "the path's start": "Ge11 8.98 7.97 14.92; Ge12 11.39 8.00 15.74; Sn15 8.59 12.02 16.00; Ge16 11.13 12.00 14.96; Ge23 8.09 5.85 14.12; Ge27 8.06 10.09 14.15; Ge31 8.07 13.93 14.13; Si145 7.13 7.84 18.00; Cl146 6.05 9.54 17.76; Cl147 6.03 6.19 17.56; H148 8.28 7.90 17.04; H149 7.61 7.76 19.39", "the saddle": "Ge11 8.92 8.09 15.15; Ge12 11.42 8.04 15.77; Sn15 8.64 11.83 15.66; Ge16 11.23 11.98 14.91; Ge23 8.08 5.94 14.23; Ge27 8.09 9.99 13.89; Ge31 8.03 14.00 14.17; Si145 7.95 10.05 17.86; Cl146 5.94 9.75 17.48; Cl147 8.71 8.59 19.14; H148 8.48 9.10 16.59; H149 8.00 11.19 18.79", "the path's end": "Ge11 8.80 7.94 15.37; Ge12 11.35 7.99 15.80; Sn15 8.69 12.02 15.44; Ge16 11.32 11.99 14.95; Ge23 8.12 5.95 14.13; Ge27 8.06 9.87 14.08; Ge31 8.03 14.11 14.02; Si145 7.72 11.88 17.82; Cl146 5.77 11.25 17.59; Cl147 8.75 10.50 18.92; H148 8.07 7.98 16.73; H149 7.67 13.14 18.60"}, "run_times": ["relaxations with the learned potential PET-MAD and D3(BJ) (144 atoms): 47 s on 8 vCPUs (AMD EPYC).", "r²SCAN+rVV10 relaxation in our DFT code, with the learned potential PET-MAD choosing the steps, 13 runs (144 to 151 atoms): 130 to 1,220 s each on 16 vCPUs (AMD EPYC, Intel Xeon).", "r²SCAN+rVV10 single point in our DFT code, with a search for lower electronic states, 14 runs (144 to 149 atoms): 282 to 1,476 s each on 16 vCPUs (AMD EPYC, AMD EPYC 9755, Intel Xeon).", "search for the step's paths with the learned potential PET-MAD and D3(BJ) (149 atoms): 3,002 s on 16 vCPUs (AMD EPYC).", "r²SCAN+rVV10 relaxation of a molecule in our DFT code, with the learned potential PET-MAD choosing the steps (5 atoms): 17 s on 8 vCPUs (AMD EPYC).", "r²SCAN+rVV10 single point of a molecule in our DFT code, with a search for lower electronic states (5 atoms): 21 s on 8 vCPUs (AMD EPYC).", "r²SCAN+rVV10 search for saddles and their ends in our DFT code, with the learned potential PET-MAD choosing the steps (149 atoms): 4,620 s on 16 vCPUs (Intel Xeon).", "search for the lowest product with the learned potential PET-MAD and D3(BJ) (149 atoms): 283 s on 16 vCPUs (Intel Xeon).", "rev-vdW-DF2 single point in our DFT code, with a search for lower electronic states, 2 runs (144 to 149 atoms): 280 to 288 s each on 16 vCPUs (AMD EPYC, Intel Xeon 6975P-C).", "RPBE single point in our DFT code, with a search for lower electronic states, 2 runs (144 to 149 atoms): 247 to 299 s each on 16 vCPUs (AMD EPYC, Intel Xeon 6975P-C).", "HSE06-D3(BJ) single point in our DFT code, with a search for lower electronic states (149 atoms): 41 s on one H100.", "rev-vdW-DF2 single point of a molecule in our DFT code, with a search for lower electronic states (5 atoms): 11 s on 8 vCPUs (AMD EPYC).", "RPBE single point of a molecule in our DFT code, with a search for lower electronic states (5 atoms): 7 s on 8 vCPUs (AMD EPYC).", "HSE06-D3(BJ) single point of a molecule in our DFT code, with a search for lower electronic states (5 atoms): 16 s on 8 vCPUs (AMD EPYC).", "HSE06-D3(BJ) single point in our DFT code, with a search for lower electronic states (144 atoms): 33 s on one H200.", "rev-vdW-DF2 single points on 3 structures in our DFT code, with a search for lower electronic states (149 atoms): 1,091 s on 16 vCPUs (AMD EPYC).", "RPBE single points on 3 structures in our DFT code, with a search for lower electronic states (149 atoms): 841 s on 16 vCPUs (AMD EPYC).", "HSE06-D3(BJ) single points on 3 structures in our DFT code, with a search for lower electronic states (149 atoms): 108 s on one H200.", "r²SCAN+rVV10 force constants by finite differences in our DFT code, 4 runs (144 to 149 atoms): 1,363 to 4,245 s each on 16 vCPUs (AMD EPYC, Intel Xeon).", "r²SCAN+rVV10 force constants by finite differences in our DFT code (5 atoms): 58 s on 8 vCPUs (AMD EPYC)."]}